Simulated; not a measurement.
{"formula": "Li4SrAs2", "space_group": "R-3m", "property": "relaxed structure and formation energy", "method": {"name": "r²SCAN", "program": "dft", "known_error": "On compounds other than oxides and halides in our tests, it missed measured formation enthalpies by 0.06 eV per atom and volumes by 1.6% on average. Its competing phases and elements may have used any of our builds. Put on one zero, their energies agreed within 0.13 meV per atom in nine of ten, but about one magnetic run in fifty ended in another state."}, "notes": ["A learned potential took the relaxation's first steps, and DFT finished it. No distortion of lower symmetry was looked for, except any that an order of spins or orbitals brings, so the crystal may be unstable against one.", "The hull is built from a list of measured and predicted phases of these elements, in the same method. Most of those were relaxed by a learned potential and then loosely by DFT, which in a few left the potential's cell as it was.", "A label such as Li1 counts that element's sites, in the structure's order.", "The formation energy is relative to bcc Li, fcc Sr (ferromagnetic in r²SCAN, unlike the real metal; the moments lower that metal by about 8 meV per Sr atom) and black As (not its usual form).", "Our list of phases has no other structure of this formula, so none was compared.", "The gap in r²SCAN is typically 20 to 30% too narrow, by our tests."], "values": {"formation_energy_eV_per_atom": -1.001, "energy_above_hull_meV_per_atom": 0, "cohesive_energy_eV_per_atom": 2.98, "band_gap_eV": 1.29, "gap_is_direct": false, "least_direct_gap_eV": 1.97, "density_g_per_cm3": 3.28, "volume_Å3_per_atom": 19.2, "magnetic_order": "none", "dimensions_of_bonding": 3, "is_polar": false, "nearest_neighbours_Å": {"Li–As": 2.55, "Sr–As": 3.29}, "neighbours": {"Li1": "4 As (1 at 2.62 and 3 at 2.82 Å) and 3 Li at 2.73 Å [LiAs₄ tetrahedron, angles 103 to 116°]", "Li2": "3 As at 2.55 Å [LiAs₃ trigonal plane]", "Sr": "6 As at 3.29 Å [SrAs₆ octahedron, angles 84 to 96°]", "As": "7 Li (3 at 2.55, 1 at 2.62 and 3 at 2.82 Å) and 3 Sr at 3.29 Å"}, "shortest_distances_of_other_pairs_Å": {"Li–Sr": 3.31}, "lowest_mixture_of_other_formulas": [{"formula": "Li3As", "space_group": "P6_3/mmc", "share_of_atoms": 0.571, "formation_energy_eV_per_atom": -0.823, "structure_is_from": "the Materials Project"}, {"formula": "LiSrAs", "space_group": "P6_3/mmc", "share_of_atoms": 0.429, "formation_energy_eV_per_atom": -1.21, "structure_is_by_analogy": true}], "energy_above_that_mixture_meV_per_atom": -12}, "structure": {"cell": {"a": 4.401, "c": 24.042}, "sites": [["Li", "6c", 0, 0, 0.1375], ["Li", "6c", 0, 0, 0.4295], ["Sr", "3a", 0, 0, 0], ["As", "6c", 0, 0, 0.2465]], "relaxed_in": "r²SCAN", "before_relaxation": {"source": "a calculated one, made by putting other elements into a structure from the Materials Project or the Crystallography Open Database and relaxing it with the learned potential PET-OMat", "space_group": "R-3m", "cell": {"a": 4.412, "c": 24.131}, "sites": [["Li", "6c", 0, 0, 0.1376], ["Li", "6c", 0, 0, 0.4301], ["Sr", "3a", 0, 0, 0], ["As", "6c", 0, 0, 0.2465]]}}, "notes_on_the_results": {"notes": ["Through its 4 As, Li1 shares a face with 1 Sr, edges with 6 Li, and corners with 12 Li (Li–As–Li 85 to 149°) and 9 Sr. Through its 3 As, Li2 shares edges with 3 Li and 3 Sr, and corners with 12 Li (Li–As–Li 85 to 149°) and 3 Sr. Through its 6 As, Sr shares faces with 2 Li, edges with 6 Li and 6 Sr, and corners with 24 Li.", "The LiSrAs in the mixture lies 3 meV per atom below a measured form, which is in space group Pnma (COD 4335613).", "The relaxed crystal is itself among the listed phases, one built by analogy with a form of Li₄SrP₂.", "No moments survive from a start with parallel spins.", "The band gap is indirect, from Γ to the zone-boundary point k = (0, 0.5, 1). The least direct gap lies at Γ. Here k is in the reciprocal axes of the conventional cell."]}, "run_times": {"relaxation_and_ground_state": ["The learned potential PET-MAD, first guess at the structure, which DFT may not use (7 atoms): 10 s on 4 vCPUs (Intel Xeon).", "r²SCAN single point, 2 runs (7 atoms): 7 s (81 k-points, spin-polarised) and 9 s (338 k-points) on 4 vCPUs (Intel Xeon).", "r²SCAN relaxation (7 atoms, 81 k-points, 5 steps): 10 s on 4 vCPUs (Intel Xeon).", "r²SCAN single point with band energies, 2 runs (7 atoms, 75 k-points): 6 s (bands at 8 k-points) and 8 s (bands at 51 k-points) on 4 vCPUs (Intel Xeon).", "Together these used 3.3 vCPU-minutes."]}}